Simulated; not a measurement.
{"formula": "BaCuGe", "space_group": "Pnma", "property": "Bader charges", "method": {"name": "r²SCAN, with Bader's analysis of the density", "program": "our DFT code", "known_error": "In our tests on over 100 crystals, our DFT code's and VASP's mean charges of an element differed by 0.01 e in the median, and by about 0.3 e at most, in perchlorates, where our DFT code's match a calculation with all the electrons."}, "notes": ["A Bader charge is not an oxidation state: in a salt it's usually smaller, and in an alloy it also counts how the atoms share the space.", "Our own script averages the atoms' charges, and gives any maximum of the density on a bond between two like atoms of a non-metal or metalloid to those atoms.", "Electrons between the atoms, as in an electride, count as an atom's unless the density has a maximum there."], "caution": "The crystal's structure or ground state is in some doubt; see the notes after the results.", "values": {"mean_charges_e": {"Ba": 1.25, "Cu": -0.28, "Ge": -0.97}, "mean_basin_volumes_Å3": {"Ba": 29.9, "Cu": 19.7, "Ge": 31.5}}, "structure": {"cell": {"a": 7.732, "b": 4.245, "c": 9.884}, "sites": [["Ba", "4c", 0.0006, 0.25, 0.1974], ["Cu", "4c", 0.1036, 0.25, 0.5194], ["Ge", "4c", 0.298, 0.25, 0.94]], "relaxed_in": "r²SCAN", "starting_structure": "a calculated one from the Open Quantum Materials Database"}, "ground_state": {"method": "r²SCAN", "program": "our DFT code", "energy_above_hull_meV_per_atom": 62, "magnetic_order": "none"}, "notes_on_the_results": {"notes": ["The remaining notes are on the crystal's structure and ground state.", "Another structure of this formula, one from Alexandria in space group P2_13, lies 21 meV per atom below the crystal."]}, "run_times": {"this_property": ["Our DFT code, r²SCAN single point with Bader charges (12 atoms, 270 k-points): 20 s on 16 vCPUs (AMD EPYC)."]}}